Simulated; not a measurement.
{"formula": "Fe2Al4Si5O18", "space_group": "Cccm", "property": "Bader charges", "method": {"name": "r²SCAN+U (U = 2.5 eV on Fe), with Bader's analysis of the density", "program": "our DFT code", "known_error": "In our tests on over 100 crystals, our DFT code's and VASP's mean charges of an element differed by 0.01 e in the median, and by about 0.3 e at most, in perchlorates, where our DFT code's match a calculation with all the electrons."}, "notes": ["A Bader charge is not an oxidation state: in a salt it's usually smaller, and in an alloy it also counts how the atoms share the space.", "Our own script averages the atoms' charges, and gives any maximum of the density on a bond between two like atoms of a non-metal or metalloid to those atoms.", "The remaining notes are on the crystal's structure and ground state.", "In our tests on oxides, the gap in r²SCAN with a U missed measured ones by 0.5 eV on average, and was about as often too wide as too narrow.", "r²SCAN+U can choose the wrong magnetic order, or give one to a crystal that really has none."], "caution": "The crystal's structure or ground state is in some doubt; see the notes after the results.", "structure": {"cell": {"a": 9.861, "b": 17.274, "c": 9.303}, "sites": [["Fe", "8h", 0, 0.1632, 0.25], ["Al", "8k", 0.25, 0.25, 0.2497], ["Al", "8l", 0.193, 0.0498, 0], ["Si", "4a", 0, 0, 0.25], ["Si", "8l", 0.0793, 0.3097, 0], ["Si", "8l", 0.2334, 0.6346, 0], ["O", "8l", 0.0759, 0.6618, 0], ["O", "8l", 0.1867, 0.3784, 0], ["O", "8l", 0.2488, 0.5435, 0], ["O", "16m", 0.0851, 0.061, 0.1516], ["O", "16m", 0.1041, 0.2553, 0.1421], ["O", "16m", 0.1964, 0.1731, 0.3575]], "relaxed_in": "r²SCAN+U (U = 2.5 eV on Fe)", "starting_structure": "a measured one from the Crystallography Open Database"}, "values": {"mean_charges_e": {"Fe": 1.53, "Al": 2.59, "Si": 3.35, "O": -1.67}, "mean_basin_volumes_Å3": {"Fe": 10.6, "Al": 3.5, "Si": 2.7, "O": 17.2}}, "ground_state": {"method": "r²SCAN+U", "program": "our DFT code", "energy_above_hull_meV_per_atom": 6, "magnetic_order": "antiferromagnetic", "kind_of_order_is_decided_in_this_method": false}, "notes_on_the_results": {"notes": ["The basins leave out 9% of the cell, where the density is under 0.001 electrons per bohr³.", "The remaining notes are on the crystal's structure and ground state.", "The magnetic order is undecided, since the lowest states are too close to rank with confidence.", "The gap depends on the order: in r²SCAN+U and on the same k-points, another state, with a net moment of 4.0 μB per formula unit, has a gap that is 0.16 eV narrower."]}, "run_times": {"this_property": ["Our DFT code, r²SCAN+U single point with Bader charges (58 atoms, 72 k-points, spin-polarised): 2.1 min on 16 vCPUs (AMD EPYC)."]}}